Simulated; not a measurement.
{"formula": "La2ScMg", "space_group": "P4mm", "property": "Bader charges", "method": {"name": "r²SCAN, with Bader's analysis of the density", "program": "our DFT code", "known_error": "In our tests on over 100 crystals, our DFT code's and VASP's mean charges of an element differed by 0.01 e in the median, and by about 0.3 e at most, in perchlorates, where our DFT code's match a calculation with all the electrons."}, "notes": ["Sites are numbered by element in the order of the structure's list, and are given only where an element's atoms differ by 0.05 e or more.", "A Bader charge is not an oxidation state: in a salt it's usually smaller, and in an alloy it also counts how the atoms share the space.", "Our own script averages the atoms' charges, and gives any maximum of the density on a bond between two like atoms of a non-metal or metalloid to those atoms.", "Electrons between the atoms, as in an electride, count as an atom's unless the density has a maximum there.", "The remaining notes are on the crystal's structure and ground state.", "r²SCAN can give a metal moments that are too large, or that the real one lacks, and can choose the wrong order."], "structure": {"cell": {"a": 3.704, "c": 9.029}, "sites": [["La", "1a", 0, 0, 0], ["La", "1b", 0.5, 0.5, 0.295], ["Sc", "1a", 0, 0, 0.5532], ["Mg", "1b", 0.5, 0.5, 0.7439]], "relaxed_in": "r²SCAN", "starting_structure": "a calculated one from the Alexandria database"}, "values": {"mean_charges_e": {"La": 0.19, "Sc": 0.34, "Mg": -0.72}, "charges_of_unlike_sites_e": {"La1": 0.31, "La2": 0.08}, "mean_basin_volumes_Å3": {"La": 34.8, "Sc": 24.7, "Mg": 29.6}}, "ground_state": {"method": "r²SCAN", "program": "our DFT code", "energy_above_hull_meV_per_atom": 63, "magnetic_order": "antiferromagnetic"}, "run_times": {"this_property": ["Our DFT code, r²SCAN single point with Bader charges, 2 runs (8 atoms, 900 k-points, spin-polarised): 2.6 to 5.7 min each on 16 vCPUs (Intel Xeon)."]}}